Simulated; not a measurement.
{"formula": "Fe2Ni2Cu", "space_group": "C2/m", "property": "magnetic ground state among collinear orders", "method": {"name": "r²SCAN", "program": "dft", "known_error": "On metals of V to Ni other than oxides and halides in our tests, it told rightly whether a magnet has a net moment or is an antiferromagnet in 82 of 96, made strong magnets' net moments 14% too large on average, and gave moments to 13 of 22 that have no magnetic order. Its competing phases and elements may have used any of our builds. Put on one zero, their energies agreed within 0.13 meV per atom in nine of ten, but about one magnetic run in fifty ended in another state."}, "notes": ["The moments are spins alone, and a site's is that within a sphere whose radius is about 0.4 of its atom's shortest bond.", "Moments that are too large can reverse the polarisation's sign, as they do in iron.", "r²SCAN puts the magnetic metals Cr, Fe and Co too low in energy beside many of their compounds, so one that has been made can seem unstable, most of all where that element is among its competing phases.", "In our tests r²SCAN made most magnetic metals' net moments too large, a few by over half. A weak moment can be several times too large, and even a large one may not be real."], "caution": "Some of these results are doubtful; see the notes after them.", "values": {"magnetic_order": "ferromagnetic", "kind_of_order_is_decided_in_this_method": true, "net_moment_μB_per_formula_unit": 7.16, "magnetisation_T": 1.48, "site_moments_μB": {"Fe": 2.98, "Ni": 0.74, "Cu": 0.07}, "spin_polarisation_at_fermi_level_percent": -53, "list_of_orders": [{"order": "parallel spins", "energy_meV_per_magnetic_atom": 0}, {"order": "spins opposed in none of the Fe–Fe pairs at 2.47 Å, none at 2.58 Å and all at 3.53 Å", "energy_meV_per_magnetic_atom": 81}, {"order": "spins opposed in none of the Fe–Fe pairs at 2.47 Å, all at 2.58 Å and all at 3.53 Å", "energy_meV_per_magnetic_atom": 90}, {"order": "spins opposed in all of the Fe–Fe pairs at 2.47 Å, half at 2.58 Å and none at 3.53 Å", "energy_meV_per_magnetic_atom": 114}]}, "structure": {"cell": {"a": 7.666, "b": 3.629, "c": 5.487, "beta": 132.34}, "sites": [["Fe", "4i", 0.2056, 0, 0.6186], ["Ni", "4i", 0.4037, 0, 0.2049], ["Cu", "2a", 0, 0, 0]], "relaxed_in": "r²SCAN", "starting_structure": "a calculated one from the Alexandria database"}, "ground_state": {"method": "r²SCAN", "program": "dft", "energy_above_hull_meV_per_atom": 85}, "notes_on_the_results": {"notes": ["By their coarse meshes of k-points, the list's energies can be several meV off.", "The polarisation is averaged over about 0.1 eV, and is negative since it favours the minority spin.", "This is the lowest state found from 15 collinear starts. The list's distances and energies, per Fe or Ni atom, are from rougher runs with fewer k-points, on the structure relaxed from parallel spins. With the two compared states relaxed and with the full k-points, the best other state (spins opposed in none of the pairs at 2.47 Å, all at 2.58 Å and all at 3.53 Å) lies 70 meV per Fe or Ni atom higher. The list leaves out further states, from +121 up."]}}